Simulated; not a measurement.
{"material": "amorphous SiO₂/largely crystalline HfO₂ with an oxide layer of 50% Al and 50% Tm", "family": "dipole layers between amorphous silica and largely crystalline hafnia", "design": {"dopant": "Tm", "codopant": "Al", "share": 50}, "added_cations_1e14_per_cm2": {"Al": 3.63, "Tm": 3.63}, "method": "Learned potentials made this structure. NEP89 quenched the two films, and PET-MAD relaxed them, and then, with every mass set to 25 u, melted the middle of the stack at 5000 K, held it at 3200 K for 4.5 ps, cooled it to 1400 K in 9 ps and then to 100 K, and relaxed it. r²SCAN in our DFT code at 500 eV (PAW, Γ point, dipole correction) then relaxed it for up to 12 steps, towards 0.12 eV/Å. Atoms tagged 0 stayed where the potentials put them, and those tagged 2 moved as one body. The undoped stacks' and crystalline oxides' values were calculated beforehand in our DFT code, with the same PAW files. A threshold shift is the vacuum step of a blank, which is the same stack with a layer of HfO₂, less this stack's. The learned potential is poor for open 4f shells, so it melted Lu in place of Tm, and only the DFT relaxation tells the two apart. There Tm is trivalent, with its 4f electrons held in the core, so their levels are left out of the gap.", "check_against_measurements": "This method missed its check: for six elements, differences between mean shifts were 0.32 V off, where 0.25 was allowed and predicting no change gives 0.44. That supports a large change's direction, and not its size. The other quantities are unchecked. Measured with Al alone, in other stacks: +40 mV for each 10¹⁴/cm² (Suarez-Segovia et al., IEEE Electron Device Letters), and +0.12 V for 0.56 nm of its oxide (Zheng et al., IEEE Transactions on Electron Devices, 2022). No measured shift was compared for Tm.", "limits": "There is no silicon channel, gate metal or fixed charge, and the layer was put at the interface by hand. The potentials have no explicit long-range electrostatics. PET-MAD's energies favour large dipoles more than r²SCAN's do, so it probably exaggerates differences between layers. The slab's free faces can set its gap. The melt's height is fixed by an assumed volume for each oxide, which the added thickness mostly repeats.", "note": "This is one small glass. Its step scatters from glass to glass by 0.6 to 1.2 V, depending on the layer, so only the mean of many is a prediction. A state's shares are as our DFT code divides it among the atoms, and another division would give other shares.", "caution": "Some of these results are doubtful; see the notes after them.", "zero_of_the_shifts": "The blank only adds HfO₂ to HfO₂, which should shift nothing, yet its vacuum step lies 0.26 ± 0.05 V from that of the stack with no layer, for an unknown cause. So the zero of these shifts is unsure by about that much, and those from the blank were mostly more negative than the measured ones. This layer's mean shift is negative from the blank and positive from the stack with no layer, so the calculation doesn't show which way it moves a threshold.", "threshold_shift_of_all_cells_V": {"mean": -0.088, "standard_error": 0.086, "cells": 127, "mean_from_the_stack_with_no_layer": 0.173}, "r2SCAN": {"vacuum_step_hafnia_less_silica_eV": -1.283, "slab_gap_eV": 4.292, "highest_filled_state_shares": {"Si": 0.02, "O": 0.96, "Hf": 0.0, "Al": 0.01, "Tm": 0.01}, "lowest_empty_state_shares": {"Si": 0.0, "O": 0.38, "Hf": 0.61, "Al": 0.0, "Tm": 0.0}, "threshold_shift_V": -0.809, "largest_force_left_eV_per_angstrom": 0.091, "dopants": {"Al": {"effective_coordination_number": 4.18, "oxygen_bond_angstrom": 1.776, "share_of_its_oxygens_on_Si": 0.4, "share_of_its_oxygens_on_Hf": 0.6}, "Tm": {"effective_coordination_number": 5.15, "oxygen_bond_angstrom": 2.21, "share_of_its_oxygens_on_Si": 0.37, "share_of_its_oxygens_on_Hf": 0.63}}, "Si_O_Si_bridges": 42, "oxygens_on_one_Si": 12, "O_O_bonds": 0}, "structure_from_the_learned_potentials": {"cell_angstrom": [10.5, 10.5, 29.0], "elements": "Si O Si Si Si O O O O Si O O Si O O O O O Si O O Si O O Si Si O Si O Si O O O O Si O O Si O Si O O O Si Si O Si Si Si O Si O O O Si O O O O O O O O Si O O O O O Si O O O Hf Hf Hf Hf Hf Hf O Hf O Hf O O O O O Hf Hf O O O O Hf O O O Hf O O O O O Hf O O O O Hf Hf Hf Hf O O O O O O O O Hf O Hf O O O Hf O O O O Hf O O O O Hf O Hf O O Hf O O Al O O O Tm Al Al Al O O O O O Tm Tm O O Tm O", "tags": "11110110001110111110001100100110001001000111100100111100011001000011011112122121111121212221122221111212121121221211221111211221112211222222122211111111111111111111", "positions_angstrom": [[9.67, 8.133, 11.654], [9.707, 9.759, 11.853], [6.507, 7.836, 11.97], [2.38, 7.426, 9.56], [8.864, 7.868, 6.449], [7.868, 0.934, 12.489], [1.685, 6.256, 10.452], [5.533, 2.681, 6.786], [7.373, 4.471, 6.146], [2.384, 2.802, 9.002], [3.183, 9.668, 12.858], [9.358, 3.978, 10.369], [5.668, 3.609, 11.177], [10.433, 10.126, 8.677], [4.797, 10.299, 10.706], [8.792, 1.048, 9.964], [9.609, 7.86, 10.059], [3.196, 1.634, 9.758], [8.135, 7.448, 9.493], [9.747, 3.645, 5.497], [7.304, 3.575, 8.59], [9.928, 2.061, 5.877], [6.411, 6.354, 12.692], [0.519, 7.536, 12.372], [4.35, 5.27, 8.906], [6.373, 3.944, 7.297], [2.718, 8.711, 10.461], [0.784, 9.171, 7.665], [3.167, 4.187, 8.787], [8.97, 4.746, 15.352], [0.67, 4.602, 12.117], [6.188, 0.344, 5.767], [8.029, 0.079, 7.613], [1.421, 7.861, 8.35], [0.134, 3.392, 11.143], [2.064, 2.247, 7.538], [4.922, 0.519, 8.12], [7.438, 10.39, 13.664], [10.311, 8.581, 6.528], [8.949, 4.845, 6.279], [3.718, 6.763, 8.986], [2.496, 6.353, 13.075], [8.557, 7.109, 12.236], [8.517, 4.51, 9.133], [4.695, 1.043, 9.686], [1.906, 10.106, 6.982], [2.13, 1.106, 6.405], [9.169, 0.81, 11.534], [5.07, 1.144, 6.62], [5.334, 5.141, 7.638], [3.876, 9.222, 11.502], [6.914, 9.03, 12.972], [5.633, 2.249, 10.25], [7.853, 5.877, 9.666], [7.746, 10.481, 6.007], [3.649, 1.097, 5.822], [9.071, 6.394, 5.774], [5.116, 4.928, 10.292], [7.148, 4.013, 11.643], [9.815, 1.931, 7.506], [0.899, 1.515, 5.406], [6.242, 0.415, 14.615], [9.45, 4.824, 7.836], [9.256, 0.728, 8.445], [8.181, 7.773, 7.934], [7.981, 8.925, 5.567], [4.668, 3.647, 12.444], [8.719, 10.118, 14.624], [8.751, 1.072, 5.29], [1.329, 6.091, 12.017], [6.993, 8.143, 10.415], [1.137, 3.059, 9.95], [0.837, 9.148, 17.805], [7.042, 9.157, 23.281], [4.406, 6.916, 16.544], [8.792, 6.573, 22.182], [5.29, 1.322, 22.18], [3.51, 5.532, 19.309], [5.29, 6.571, 22.183], [4.919, 5.571, 15.116], [6.993, 5.219, 19.54], [6.996, 0.502, 17.764], [5.623, 0.142, 16.432], [1.909, 0.755, 19.305], [1.789, 10.452, 23.65], [2.065, 2.647, 16.506], [0.045, 5.165, 21.703], [1.718, 6.009, 20.066], [0.041, 9.16, 23.282], [1.79, 6.572, 22.186], [0.037, 10.414, 21.698], [8.829, 1.072, 19.987], [0.262, 3.651, 18.3], [3.539, 10.409, 21.696], [0.041, 3.908, 23.284], [7.042, 2.435, 21.892], [1.788, 2.758, 23.707], [5.268, 6.15, 20.139], [9.956, 9.696, 16.085], [5.463, 1.203, 20.046], [8.758, 6.428, 20.123], [8.792, 8.009, 23.709], [0.266, 7.943, 15.475], [5.29, 10.45, 23.652], [7.043, 10.178, 19.658], [0.042, 7.69, 21.892], [3.517, 3.564, 19.201], [2.292, 5.479, 17.343], [8.789, 10.451, 23.656], [3.386, 9.482, 19.514], [8.792, 1.322, 22.181], [3.541, 9.158, 23.28], [0.162, 10.098, 19.584], [1.79, 8.012, 23.71], [5.398, 9.107, 19.592], [7.333, 6.668, 18.154], [7.043, 10.408, 21.696], [3.54, 7.684, 21.894], [1.651, 8.896, 20.235], [10.268, 6.585, 18.161], [2.857, 7.711, 15.626], [4.816, 2.312, 18.57], [0.04, 2.442, 21.889], [1.805, 0.872, 17.13], [8.663, 4.002, 19.688], [7.042, 7.684, 21.893], [8.788, 5.2, 23.653], [1.353, 7.327, 17.083], [8.812, 9.045, 19.569], [8.262, 3.533, 16.259], [5.291, 2.758, 23.706], [3.537, 5.157, 21.7], [10.39, 5.124, 19.606], [3.829, 0.192, 17.639], [7.038, 5.158, 21.698], [3.54, 2.435, 21.892], [5.289, 5.199, 23.656], [3.539, 3.906, 23.283], [8.792, 2.759, 23.709], [1.788, 1.324, 22.178], [6.485, 3.467, 18.494], [5.291, 8.009, 23.706], [7.041, 3.906, 23.281], [1.79, 5.201, 23.663], [7.832, 5.948, 15.667], [7.394, 7.39, 16.519], [1.335, 10.381, 15.432], [10.212, 0.81, 17.516], [5.868, 8.322, 16.295], [1.839, 8.6, 14.019], [8.837, 7.539, 18.662], [7.886, 5.357, 12.501], [1.213, 4.119, 16.866], [5.019, 5.394, 17.708], [3.306, 7.682, 18.287], [10.232, 2.003, 11.905], [4.842, 7.925, 11.833], [8.789, 4.6, 13.764], [8.81, 2.461, 18.24], [6.132, 4.136, 16.28], [8.612, 8.501, 17.047], [5.198, 2.17, 16.542], [4.459, 5.599, 13.058], [0.023, 4.877, 15.798]]}, "structure_after_r2SCAN": {"cell_angstrom": [10.5, 10.5, 29.0], "elements": "Si O Si Si Si O O O O Si O O Si O O O O O Si O O Si O O Si Si O Si O Si O O O O Si O O Si O Si O O O Si Si O Si Si Si O Si O O O Si O O O O O O O O Si O O O O O Si O O O Hf Hf Hf Hf Hf Hf O Hf O Hf O O O O O Hf Hf O O O O Hf O O O Hf O O O O O Hf O O O O Hf Hf Hf Hf O O O O O O O O Hf O Hf O O O Hf O O O O Hf O O O O Hf O Hf O O Hf O O Al O O O Tm Al Al Al O O O O O Tm Tm O O Tm O", "tags": "11110110001110111110001100100110001001000111100100111100011001000011011112122121111121212221122221111212121121221211221111211221112211222222122211111111111111111111", "positions_angstrom": [[9.617, 8.164, 11.653], [9.668, 9.785, 11.89], [6.416, 7.853, 11.918], [2.377, 7.426, 9.554], [8.864, 7.868, 6.449], [7.781, 0.956, 12.435], [1.688, 6.26, 10.456], [5.533, 2.681, 6.786], [7.373, 4.471, 6.146], [2.384, 2.802, 9.002], [3.116, 9.674, 12.844], [9.357, 3.924, 10.327], [5.672, 3.598, 11.17], [10.433, 10.126, 8.677], [4.773, 10.3, 10.714], [8.786, 1.048, 9.959], [9.558, 7.926, 10.059], [3.196, 1.633, 9.753], [8.108, 7.456, 9.488], [9.747, 3.645, 5.497], [7.304, 3.575, 8.59], [9.928, 2.061, 5.877], [6.363, 6.368, 12.621], [0.486, 7.57, 12.321], [4.35, 5.27, 8.906], [6.373, 3.944, 7.297], [2.678, 8.737, 10.431], [0.784, 9.171, 7.665], [3.167, 4.187, 8.787], [8.806, 4.768, 15.301], [0.595, 4.63, 12.102], [6.188, 0.344, 5.767], [8.029, 0.079, 7.613], [1.421, 7.861, 8.35], [0.115, 3.382, 11.144], [2.064, 2.247, 7.538], [4.922, 0.519, 8.12], [7.296, 10.429, 13.604], [10.311, 8.581, 6.528], [8.949, 4.845, 6.279], [3.718, 6.763, 8.986], [2.408, 6.356, 13.094], [8.54, 7.113, 12.228], [8.515, 4.507, 9.127], [4.69, 1.04, 9.683], [1.906, 10.106, 6.982], [2.13, 1.106, 6.405], [9.124, 0.83, 11.54], [5.07, 1.144, 6.62], [5.334, 5.141, 7.638], [3.814, 9.243, 11.489], [6.828, 9.046, 12.912], [5.63, 2.247, 10.232], [7.882, 5.88, 9.685], [7.746, 10.481, 6.007], [3.649, 1.097, 5.822], [9.071, 6.394, 5.774], [5.094, 4.929, 10.304], [7.153, 4.018, 11.588], [9.815, 1.931, 7.506], [0.899, 1.515, 5.406], [6.063, 0.446, 14.509], [9.45, 4.824, 7.836], [9.256, 0.728, 8.445], [8.181, 7.773, 7.934], [7.981, 8.925, 5.567], [4.685, 3.639, 12.447], [8.544, 10.175, 14.601], [8.751, 1.072, 5.29], [1.272, 6.11, 12.007], [6.924, 8.129, 10.373], [1.161, 3.056, 9.987], [0.65, 9.152, 17.735], [6.824, 9.137, 23.201], [4.247, 6.978, 16.496], [8.574, 6.553, 22.102], [5.072, 1.301, 22.1], [3.305, 5.524, 19.231], [5.072, 6.55, 22.103], [4.798, 5.67, 15.041], [6.783, 5.222, 19.455], [6.797, 0.531, 17.679], [5.432, 0.186, 16.332], [1.709, 0.746, 19.251], [1.571, 10.432, 23.571], [1.881, 2.666, 16.443], [-0.173, 5.144, 21.623], [1.508, 5.995, 19.988], [-0.177, 9.14, 23.202], [1.572, 6.551, 22.107], [-0.181, 10.394, 21.618], [8.605, 1.066, 19.917], [0.053, 3.652, 18.23], [3.321, 10.389, 21.616], [-0.177, 3.888, 23.204], [6.824, 2.414, 21.812], [1.57, 2.738, 23.627], [5.062, 6.14, 20.057], [9.779, 9.709, 16.044], [5.248, 1.198, 19.966], [8.527, 6.43, 20.036], [8.574, 7.989, 23.629], [0.098, 7.967, 15.408], [5.072, 10.43, 23.572], [6.835, 10.178, 19.575], [-0.176, 7.67, 21.812], [3.346, 3.557, 19.124], [2.086, 5.478, 17.3], [8.571, 10.43, 23.576], [3.174, 9.506, 19.464], [8.574, 1.302, 22.101], [3.323, 9.137, 23.2], [-0.048, 10.09, 19.513], [1.572, 7.991, 23.63], [5.201, 9.104, 19.507], [7.128, 6.656, 18.036], [6.825, 10.387, 21.616], [3.322, 7.664, 21.814], [1.442, 8.886, 20.157], [10.067, 6.606, 18.098], [2.69, 7.752, 15.593], [4.623, 2.303, 18.48], [-0.178, 2.422, 21.809], [1.619, 0.896, 17.07], [8.45, 4.009, 19.603], [6.824, 7.664, 21.813], [8.57, 5.18, 23.573], [1.169, 7.333, 17.03], [8.605, 9.038, 19.482], [8.069, 3.57, 16.196], [5.073, 2.738, 23.626], [3.319, 5.137, 21.62], [10.178, 5.131, 19.524], [3.644, 0.218, 17.567], [6.82, 5.138, 21.618], [3.322, 2.415, 21.812], [5.071, 5.179, 23.576], [3.321, 3.886, 23.203], [8.574, 2.738, 23.629], [1.57, 1.303, 22.098], [6.282, 3.471, 18.399], [5.073, 7.989, 23.627], [6.823, 3.886, 23.201], [1.572, 5.181, 23.583], [7.682, 5.984, 15.562], [7.22, 7.416, 16.412], [1.159, 10.406, 15.375], [10.028, 0.82, 17.466], [5.702, 8.374, 16.219], [1.691, 8.66, 13.996], [8.621, 7.533, 18.576], [7.843, 5.386, 12.448], [1.021, 4.126, 16.816], [4.793, 5.406, 17.619], [3.11, 7.684, 18.225], [10.203, 2.004, 11.923], [4.753, 7.917, 11.8], [8.686, 4.586, 13.715], [8.58, 2.46, 18.163], [5.928, 4.161, 16.195], [8.431, 8.509, 16.978], [5.007, 2.189, 16.442], [4.39, 5.63, 12.964], [-0.149, 4.911, 15.759]]}, "notes_on_the_results": {"known_limit": "Where our DFT code holds a lanthanide's 4f shell in the core, it uses pslibrary's PAW files with an added f projector. That projector was set by agreement with VASP, so a repeat in VASP isn't wholly independent. "}, "run_times": ["melt and quench of 2 cells with the learned potential PET-MAD, 64 runs (164 atoms): 3,037 to 5,929 s each on 4 vCPUs (AMD EPYC, Intel Xeon).", "r²SCAN relaxation in our DFT code, 127 runs (164 atoms): 94 to 840 s each on 16 vCPUs (AMD EPYC, Intel Xeon).", "HSE06 single point in our DFT code, 4 runs (164 atoms): 530 to 1,198 s each on 16 vCPUs (AMD EPYC, Intel Xeon)."]}